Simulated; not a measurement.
{"formula": "C15H13ClN4O4", "space_group": "P-1", "property": "orbital make-up of the electronic states", "method": {"name": "r²SCAN+rVV10, with Löwdin's projections of the states", "program": "our DFT code", "known_error": "In our tests on 61 crystals, our DFT code and VASP agreed within 0.05 eV on a centre and 1 point on a share nine times in ten, but another choice of orbitals often changes a share by 10 to 60% of itself, and typically moves a centre by 0.1 eV, or by 0.3 for an early metal's d and 0.7 for a metal's p."}, "notes": ["Our DFT code projects the states on free atoms' orbitals, made orthogonal by Löwdin's method, and our own script averages over energy, so counts and shares are approximate.", "A shell's centre is the mean energy of the middle 80% of its filled states, over all its element's atoms, and its marks are the means around their 10% and 90% points. Its count includes its share of the bonds, so a formally empty shell has one too.", "What a shell has below the lowest energy that is counted, as in the 2s bands of N, O and F, is left out, so its count can be short.", "Energies are from the valence-band top, and states are counted down to −12 eV. A shell may have gaps between its marks, so its centre is a mean and needn't be a level. Weight in a distant band can pull a mark far out, and the centre too.", "The shares of the highest filled and the lowest empty state are means over any states that are degenerate with them. Those within 0.3 eV can differ, since a flatter band nearby can outweigh that state.", "The rest of the states lies in shells that aren't named, such as most elements' outer s, or in no orbital, as between the atoms.", "The remaining notes are on the crystal's structure and ground state.", "In a crystal of molecules, the gap in r²SCAN+rVV10 was typically 35 to 45% narrower than by G₀W₀ in our tests."], "values": {"filled_shells": {"C 2p": {"electrons_per_atom": 2.7, "centre_eV": -4.82, "lower_mark_eV": -9.2, "upper_mark_eV": -1.0}, "H 1s": {"electrons_per_atom": 0.7, "centre_eV": -5.63, "lower_mark_eV": -9.7, "upper_mark_eV": -2.8}, "O 2p": {"electrons_per_atom": 4.7, "centre_eV": -3.3, "lower_mark_eV": -8.0, "upper_mark_eV": -0.9}, "N 2p": {"electrons_per_atom": 3.4, "centre_eV": -4.4, "lower_mark_eV": -9.5, "upper_mark_eV": -0.9}, "Cl 3p": {"electrons_per_atom": 1.4, "centre_eV": -7.82, "lower_mark_eV": -8.2, "upper_mark_eV": -6.2}}, "shares_within_0.3_eV_of_the_valence_band_top_percent": {"C 2p": 88, "N 2p": 10, "O 2p": 1, "the rest": 1}, "shares_within_0.3_eV_of_the_conduction_band_bottom_percent": {"C 2p": 69, "N 2p": 27, "H 1s": 1, "the rest": 3}, "shares_of_the_highest_filled_state_percent": {"C 2p": 92, "N 2p": 7, "the rest": 1}, "shares_of_the_lowest_empty_state_percent": {"C 2p": 71, "N 2p": 25, "the rest": 3}}, "structure": {"cell": {"a": 8.569, "b": 9.212, "c": 10.414, "alpha": 70.7, "beta": 71.98, "gamma": 85.5}, "sites": [["C", "2i", 0.004, 0.4677, 0.1778], ["C", "2i", 0.0488, 0.6209, 0.1422], ["C", "2i", 0.0622, 0.3565, 0.2781], ["C", "2i", 0.1501, 0.6556, 0.2109], ["C", "2i", 0.1615, 0.4032, 0.3416], ["C", "2i", 0.2074, 0.8127, 0.1763], ["C", "2i", 0.253, 0.7945, 0.4088], ["C", "2i", 0.2939, 0.0544, 0.0512], ["C", "2i", 0.3227, 0.0162, 0.1836], ["C", "2i", 0.3403, 0.198, 0.9487], ["C", "2i", 0.4002, 0.1172, 0.2196], ["C", "2i", 0.4084, 0.6497, 0.5714], ["C", "2i", 0.4202, 0.2984, 0.9834], ["C", "2i", 0.4183, 0.7281, 0.4236], ["C", "2i", 0.4507, 0.2585, 0.1155], ["H", "2i", 0.0039, 0.7108, 0.0657], ["H", "2i", 0.0319, 0.2357, 0.3073], ["H", "2i", 0.0776, 0.5647, 0.8701], ["H", "2i", 0.1585, 0.7045, 0.4551], ["H", "2i", 0.2084, 0.3195, 0.4213], ["H", "2i", 0.195, 0.9113, 0.9668], ["H", "2i", 0.2162, 0.8831, 0.4594], ["H", "2i", 0.3155, 0.2292, 0.8474], ["H", "2i", 0.4228, 0.0874, 0.3218], ["H", "2i", 0.4594, 0.4103, 0.9048], ["H", "2i", 0.4544, 0.6448, 0.3661], ["H", "2i", 0.5149, 0.3391, 0.1384], ["H", "2i", 0.5133, 0.8188, 0.3802], ["O", "2i", 0.0531, 0.0178, 0.6206], ["O", "2i", 0.1404, 0.8812, 0.8219], ["O", "2i", 0.1787, 0.152, 0.7232], ["O", "2i", 0.3365, 0.9925, 0.5957], ["N", "2i", 0.2054, 0.5492, 0.3095], ["N", "2i", 0.2211, 0.9253, 0.052], ["N", "2i", 0.2651, 0.8664, 0.2588], ["N", "2i", 0.3996, 0.5838, 0.689], ["Cl", "2i", 0.1776, 0.0117, 0.6892]], "relaxed_in": "r²SCAN+rVV10", "starting_structure": "a measured one from the Crystallography Open Database"}, "ground_state": {"method": "r²SCAN+rVV10", "program": "our DFT code", "energy_above_hull_meV_per_atom": 461, "magnetic_order": "none"}, "notes_on_the_results": {"notes": ["The remaining notes are on the crystal's structure and ground state.", "Its volume ends 7% smaller than in the measured structure from which it began. The calculation leaves out thermal and zero-point expansion."]}, "run_times": {"this_property": ["Our DFT code, r²SCAN+rVV10 single point with density of states (74 atoms, 3×3×3 k-mesh, 294-point k-mesh for the density of states): 2.1 min on 16 vCPUs (AMD EPYC)."]}}